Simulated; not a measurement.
{"formula": "K3Ag3Ta2Se8", "space_group": "C2/c", "property": "relaxed structure and formation energy", "method": {"name": "r²SCAN+rVV10", "program": "dft"}, "notes": ["A learned potential took the relaxation's first steps, and DFT finished it. No distortion of lower symmetry was looked for, except any that an order of spins or orbitals brings, so the crystal may be unstable against one.", "The values with spin–orbit coupling rest on a further run, with no atom moved. All the others leave it out.", "The hull is built from a list of measured and predicted phases of these elements, in the same method. Most of those were relaxed by a learned potential and then loosely by DFT, which in a few left the potential's cell as it was.", "In our tests the cohesive energies of 22 transition metals missed by 0.4 eV per atom on average, and a compound carries its elements' errors in proportion.", "A label such as K1 counts that element's sites, in the structure's order.", "The formation energy is relative to bcc K, fcc Ag, bcc Ta and trigonal Se.", "Our list of phases has no other structure of this formula, so none was compared.", "r²SCAN+rVV10 puts Cu's and Ag's filled d levels too high, so such a compound's gap is typically 0.6 to 1.1 eV too narrow, and can close."], "values": {"formation_energy_eV_per_atom": -0.904, "energy_above_hull_meV_per_atom": 0, "cohesive_energy_eV_per_atom": 4.06, "band_gap_eV": 2.11, "gap_is_direct": true, "least_direct_gap_eV": 2.11, "density_g_per_cm3": 5.04, "volume_Å3_per_atom": 29.54, "magnetic_order": "none", "formation_energy_with_spin_orbit_eV_per_atom": -0.903, "band_gap_with_spin_orbit_eV": 2.08, "least_direct_gap_with_spin_orbit_eV": 2.08, "dimensions_of_bonding": 3, "is_polar": false, "nearest_neighbours_Å": {"Ta–Se": 2.39, "Ag–Se": 2.62, "K–Se": 3.34}, "neighbours": {"K1": "8 Se at 3.39 to 3.73 Å [distorted KSe₈ cube]", "K2": "9 Se (6 at 3.34 to 3.52 and 3 at 3.96 to 4.10 Å), 1 Ta at 3.95 Å and 1 Ag at 3.96 Å", "Ag1 and Ag2": "4 Se at 2.62 to 2.67 Å and 2 Ta at 3.03 to 3.04 Å [AgSe₄ tetrahedron, angles 99 to 121°]", "Ta": "4 Se at 2.39 to 2.45 Å and 3 Ag (1 at 3.03 and 2 at 3.04 Å) [TaSe₄ tetrahedron, angles 105 to 113°]", "Se1": "1 Ta at 2.44 Å, 2 Ag at 2.64 and 2.67 Å and 3 K (1 at 3.39, 1 at 3.73 and 1 at 4.03 Å)", "Se2": "1 Ta at 2.45 Å, 2 Ag at 2.63 and 2.64 Å and 2 K at 3.45 and 3.52 Å", "Se3": "1 Ta at 2.41 Å, 1 Ag at 2.66 Å (Ta–Se–Ag 74°) and 4 K at 3.39 to 3.57 Å", "Se4": "1 Ta at 2.39 Å, 1 Ag at 2.62 Å (Ta–Se–Ag 74°) and 4 K (2 at 3.34 to 3.52 and 2 at 3.96 to 4.10 Å)"}, "lowest_mixture_of_other_formulas": [{"formula": "K2AgTaSe4", "space_group": "Fddd", "share_of_atoms": 0.75, "formation_energy_eV_per_atom": -1.052, "structure_is_from": "our own calculations"}, {"formula": "Ag2Se", "space_group": "P2_12_12_1", "share_of_atoms": 0.141, "formation_energy_eV_per_atom": -0.125, "structure_is_from": "the Materials Project"}, {"formula": "TaSe3", "space_group": "P2_1/m", "share_of_atoms": 0.062, "formation_energy_eV_per_atom": -0.762, "structure_is_from": "the Materials Project"}, {"formula": "TaSe2", "space_group": "P6_3/mmc", "share_of_atoms": 0.047, "formation_energy_eV_per_atom": -0.938, "structure_is_from": "the Materials Project"}], "energy_above_that_mixture_meV_per_atom": -6}, "measured": ["Measured at an unlisted temperature: a = 25.137 Å, b = 6.101 Å, c = 14.403 Å and β = 119.70° (Zeitschrift für Naturforschung B 59, 1006, 2004; COD 7209377). The relaxed volume is 1.5% smaller. In the measured cell, the relaxed fractional coordinates put every atom within 0.04 Å of its measured place.", "Measured: volume 29.98 Å³/atom (diffraction)."], "structure": {"cell": {"a": 25.008, "b": 6.076, "c": 14.309, "beta": 119.59}, "sites": [["K", "4a", 0, 0, 0], ["K", "8f", 0.1944, 0.4214, 0.1085], ["Ag", "4e", 0, 0.6918, 0.25], ["Ag", "8f", 0.1299, 0.1942, 0.2929], ["Ta", "8f", 0.1292, 0.3058, 0.7827], ["Se", "8f", 0.0462, 0.4678, 0.1487], ["Se", "8f", 0.0983, 0.0941, 0.8935], ["Se", "8f", 0.1603, 0.076, 0.6809], ["Se", "8f", 0.2174, 0.4812, 0.4016]], "relaxed_in": "r²SCAN+rVV10", "before_relaxation": {"source": "a measured one from the Crystallography Open Database", "space_group": "C2/c", "cell": {"a": 25.137, "b": 6.101, "c": 14.403, "beta": 119.7}, "sites": [["K", "4a", 0, 0, 0], ["K", "8f", 0.1944, 0.4266, 0.1074], ["Ag", "4e", 0, 0.6909, 0.25], ["Ag", "8f", 0.129, 0.1946, 0.2927], ["Ta", "8f", 0.1292, 0.3055, 0.7823], ["Se", "8f", 0.0464, 0.4699, 0.1489], ["Se", "8f", 0.0987, 0.0962, 0.8932], ["Se", "8f", 0.1598, 0.0745, 0.6812], ["Se", "8f", 0.2171, 0.4809, 0.3995]]}}, "notes_on_the_results": {"notes": ["Through its 4 Se, Ag1 shares edges with 2 Ta, and corners with 4 Ag (Ag–Se–Ag 107 to 109°). Through its 4 Se, Ag2 shares edges with 2 Ta, and corners with 2 Ag (Ag–Se–Ag 107 to 109°). Through its 4 Se, Ta shares edges with 3 Ag. That count leaves out K.", "The relaxed crystal is itself among the listed phases, one from the Materials Project, and the Materials Project or the COD lists a sample in its space group.", "No moments survive from a start with parallel spins.", "The band gap is direct, at a point near k = (0, 0.47, 0). Here k is in the reciprocal axes of the conventional cell."], "on_the_method": {"known_error": "On compounds with a large volume per atom in our tests, it missed measured formation enthalpies by 0.06 eV per atom and volumes by 1.7% on average. Its competing phases and elements may have used any of our builds. Put on one zero, their energies agreed within 0.13 meV per atom in nine of ten, but about one magnetic run in fifty ended in another state."}}, "run_times": {"relaxation_and_ground_state": ["The learned potential PET-MAD, first guess at the structure, which DFT may not use (32 atoms): 26 s on 4 vCPUs (Intel Xeon).", "r²SCAN+rVV10 single point, 3 runs (32 atoms): from 9 s (12 k-points) to 22 s (48 k-points) on 16 vCPUs, summing to 44 s.", "r²SCAN+rVV10 relaxation (32 atoms, 12 k-points, 7 steps): 20 s on 16 vCPUs (AMD EPYC).", "r²SCAN+rVV10 single point with band energies, 3 runs (32 atoms, 16 k-points): from 22 s (bands at 15 k-points) to 27 s (bands at 31 k-points) on 16 vCPUs (AMD EPYC), summing to 75 s.", "r²SCAN+rVV10+SOC single point with band energies (32 atoms, 12 k-points, bands at 14 k-points): 55 s on 16 vCPUs (AMD EPYC).", "Together these used 53 vCPU-minutes."]}}